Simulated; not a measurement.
{"material": "amorphous Ti₆₀Si₄₀", "nominal_atomic_percent": {"Si": 40, "Ti": 60}, "how_its_cells_were_made": "The learned potential PET-MAD-S 1.6 cooled 6 melts of about 100 atoms (starting temperature 2100 to 2300 K) at 23 to 26 K/ps, with its pressure corrected to DFT's, to 45% of their starting temperature, and then to 300 K in a few ps. VASP, in r²SCAN at one k-point, without spin, then relaxed each glass's atoms and volume at 0 K. So fast a quench leaves more disorder than a real glass has, and the composition may really crystallise or unmix.", "cell": "Number 5 of 6. One cell's values scatter about the glass's.", "atoms_in_the_cell": {"Si": 40, "Ti": 60}, "structure": {"method": "A learned potential's quench, relaxed in r²SCAN by VASP.", "cubic_cell_side_angstrom": 11.573, "positions_angstrom": {"Si": [[0.55, 11.19, 8.6], [1.57, 9.87, 6.62], [10.56, 10.95, 0.87], [4.19, 7.62, 9.05], [6.74, 5.96, 2.18], [4.75, 10.79, 6.87], [7.46, 2.37, 1.51], [1.22, 8.56, 11.46], [4.62, 2.15, 8.9], [7.7, 1.44, 6.6], [6.27, 7.83, 5.52], [11.14, 7.47, 8.43], [9.94, 5.96, 5.94], [9.76, 4.13, 4.3], [8.24, 9.83, 9.42], [4.5, 9.3, 4.55], [5.08, 1.35, 3.81], [2.01, 9.57, 1.83], [2.67, 6.72, 10.78], [1.52, 4.24, 9.55], [4.12, 0.05, 0.21], [3.91, 8.18, 2.5], [11.09, 9.64, 4.58], [8.55, 3.0, 11.09], [9.34, 7.68, 10.06], [4.34, 3.59, 0.43], [11.22, 5.52, 1.3], [8.09, 10.27, 7.01], [2.67, 6.0, 5.66], [11.02, 0.91, 10.5], [9.73, 2.96, 8.87], [2.18, 2.09, 6.31], [6.77, 5.22, 8.77], [10.65, 1.78, 4.01], [3.14, 4.56, 2.57], [8.93, 8.02, 2.82], [1.65, 1.87, 4.08], [6.02, 4.17, 5.19], [6.37, 7.81, 0.64], [0.93, 1.83, 0.88]], "Ti": [[3.16, 11.57, 5.05], [3.55, 3.51, 4.72], [9.94, 1.76, 1.54], [4.45, 6.14, 1.0], [4.18, 10.43, 9.47], [6.14, 8.93, 7.84], [0.35, 0.38, 5.97], [1.83, 6.81, 1.89], [8.9, 6.63, 0.73], [11.12, 3.55, 11.07], [0.53, 2.19, 8.3], [4.72, 6.26, 4.01], [0.63, 4.22, 5.58], [9.02, 5.21, 9.83], [1.65, 11.07, 11.33], [7.17, 2.73, 8.85], [0.47, 3.59, 2.69], [2.65, 2.07, 10.5], [1.97, 8.84, 4.2], [3.11, 3.87, 7.59], [8.93, 4.36, 1.84], [5.16, 5.98, 7.0], [10.81, 9.72, 10.21], [9.41, 11.54, 5.3], [8.35, 7.2, 7.57], [5.65, 3.7, 2.65], [8.45, 0.34, 11.09], [8.56, 9.25, 0.49], [11.14, 4.9, 8.03], [6.49, 0.16, 8.56], [3.53, 8.32, 6.65], [0.11, 6.42, 10.62], [8.12, 4.26, 6.76], [8.73, 8.64, 5.19], [0.47, 7.47, 6.09], [6.48, 8.71, 2.95], [10.08, 2.5, 6.41], [9.63, 0.42, 8.28], [0.58, 11.48, 2.88], [4.34, 4.78, 9.76], [6.68, 4.76, 11.45], [7.79, 2.27, 4.12], [6.26, 10.31, 11.08], [6.53, 0.14, 1.96], [4.08, 10.75, 2.58], [2.08, 6.31, 8.19], [2.85, 0.43, 7.95], [8.98, 10.64, 2.92], [10.81, 6.44, 3.61], [6.77, 7.44, 9.91], [5.12, 1.88, 6.38], [3.91, 8.89, 0.07], [7.79, 5.98, 4.41], [5.88, 1.74, 11.11], [10.57, 9.62, 7.22], [11.17, 8.68, 1.9], [1.75, 8.85, 9.03], [1.94, 4.44, 0.42], [3.23, 1.85, 2.0], [6.51, 11.01, 4.94]]}}, "density": {"method": "The volume that VASP's r²SCAN gave after the learned potential's quench.", "known_error": "Against 31 measured amorphous metals it was 3% high on average, and its root-mean-square error in a change was 9%.", "g_per_cm3": 4.28}, "resistivity": {"method": "Calculated by the Kubo–Greenwood formula, in r²SCAN without spin, by our plane-wave PAW DFT code, at 500 eV on a shifted 3×3×3 mesh. The formula's delta function is broadened to a half-width of 0.1 eV at 1/e of its height. The conductivity is averaged over the axes. The structure is VASP's relaxed one, with no thermal motion, so the temperature enters only by the Fermi function. Spin–orbit coupling, localisation beyond the cell, and a real sample's impurities, voids and surfaces are left out.", "known_error": "It narrowly missed our bar on 93 measured amorphous metals with under 40% of Mn, Fe and Co. It was about 10% low on average, and the root-mean-square error of the logarithm was 26% (32% among films), against 53% for one constant. By a split made afterwards, the 71 that are based on transition metals give 21% against 28%, with 83% of clearly different pairs in the right order, where our bar is 85%. All ten that measure over 300 µΩ cm came out at 0.4 to 0.7 of that. Only one of the 93 held nitrogen, and none was a boride or phosphide of an early transition metal.", "cautions": ["Some of these results are doubtful; see the notes after them."], "at_300_k_microohm_cm": 220.0, "at_other_broadenings_microohm_cm": {"0.05 eV": 229.0, "0.2 eV": 207.0, "0.4 eV": 197.0}, "notes_on_the_results": {"cautions": ["In this cell, the program found no broadening at which the conductivity is level at 300 K.", "The ten checked alloys that were calculated at over 200 µΩ cm came out at 0.5 to 1.4 of their measured values, and mostly too low."]}}, "density_of_states": {"method": "Our sums over the same levels, in r²SCAN without spin, by our plane-wave PAW DFT code, each broadened by exp(−x²/s²) with s = 0.15 eV, and counting both spins.", "known_error": "It wasn't checked against measurements. A measured Sommerfeld coefficient is larger than the bare one, by the electrons' coupling to vibrations and spins.", "at_the_fermi_level_per_ev_and_atom": 0.7}, "run_times": ["r²SCAN ground state and Kubo–Greenwood sums in our DFT code (100 atoms): 152 s on 16 vCPUs (AMD EPYC)."]}